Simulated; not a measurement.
{"formula": "C15H13NO3", "space_group": "P-1", "property": "Bader charges", "method": {"name": "r²SCAN+rVV10, with Bader's analysis of the density", "program": "our DFT code", "known_error": "In our tests on over 100 crystals, our DFT code's and VASP's mean charges of an element differed by 0.01 e in the median, and by about 0.3 e at most, in perchlorates, where our DFT code's match a calculation with all the electrons."}, "notes": ["Sites are numbered by element in the order of the structure's list, and are given only where an element's atoms differ by 0.05 e or more.", "A Bader charge is not an oxidation state: in a salt it's usually smaller, and in an alloy it also counts how the atoms share the space.", "Our own script averages the atoms' charges, and gives any maximum of the density on a bond between two like atoms of a non-metal or metalloid to those atoms.", "The remaining notes are on the crystal's structure and ground state.", "In a crystal of molecules, the gap in r²SCAN+rVV10 was typically 35 to 45% narrower than by G₀W₀ in our tests."], "structure": {"cell": {"a": 5.281, "b": 9.723, "c": 12.07, "alpha": 71.16, "beta": 81.53, "gamma": 82.31}, "sites": [["C", "2i", 0.0213, 0.182, 0.3096], ["C", "2i", 0.011, 0.0073, 0.2071], ["C", "2i", 0.1294, 0.1173, 0.224], ["C", "2i", 0.1673, 0.3098, 0.6915], ["C", "2i", 0.2175, 0.0379, 0.7243], ["C", "2i", 0.2092, 0.8605, 0.6237], ["C", "2i", 0.2432, 0.6753, 0.019], ["C", "2i", 0.2644, 0.5327, 0.0946], ["C", "2i", 0.3281, 0.9699, 0.6411], ["C", "2i", 0.312, 0.4364, 0.6879], ["C", "2i", 0.3378, 0.1649, 0.7324], ["C", "2i", 0.3673, 0.782, 0.0371], ["C", "2i", 0.4129, 0.4976, 0.1873], ["C", "2i", 0.4633, 0.3967, 0.7915], ["C", "2i", 0.4894, 0.2541, 0.8676], ["H", "2i", -0.0154, 0.3039, 0.7474], ["H", "2i", 0.1164, 0.2646, 0.3257], ["H", "2i", 0.0959, 0.9566, 0.1407], ["H", "2i", 0.1311, 0.7042, 0.9451], ["H", "2i", 0.178, 0.5328, 0.6857], ["H", "2i", 0.1707, 0.4487, 0.0796], ["H", "2i", 0.3076, 0.1516, 0.1709], ["H", "2i", 0.2951, 0.8079, 0.5587], ["H", "2i", 0.3521, 0.8939, 0.9797], ["H", "2i", 0.4437, 0.4636, 0.6068], ["H", "2i", 0.4375, 0.3863, 0.2452], ["H", "2i", 0.5089, 0.0031, 0.5903], ["H", "2i", 0.5238, 0.1767, 0.6778], ["O", "2i", 0.1247, 0.6648, 0.4438], ["O", "2i", 0.2807, 0.3307, 0.493], ["O", "2i", 0.3768, 0.1432, 0.8518], ["N", "2i", 0.102, 0.3277, 0.5705]], "relaxed_in": "r²SCAN+rVV10", "starting_structure": "a measured one from the Crystallography Open Database"}, "values": {"mean_charges_e": {"C": 0.05, "H": 0.07, "O": -0.71, "N": 0.43}, "charges_of_unlike_sites_e": {"C1": -0.05, "C2": -0.05, "C3": -0.05, "C4": 0.25, "C5": -0.03, "C6": -0.04, "C7": -0.03, "C8": -0.03, "C9": -0.04, "C10": 0.02, "C11": 0.51, "C12": -0.04, "C13": -0.04, "C14": -0.01, "C15": 0.45, "H1": 0.1, "H2": 0.06, "H3": 0.07, "H4": 0.06, "H5": 0.06, "H6": 0.05, "H7": 0.06, "H8": 0.08, "H9": 0.09, "H10": 0.09, "H11": 0.05, "H12": 0.06, "H13": 0.07, "O1": -0.49, "O2": -0.49, "O3": -1.14}, "mean_basin_volumes_Å3": {"C": 10.3, "H": 6.2, "O": 15.3, "N": 6.5}}, "ground_state": {"method": "r²SCAN+rVV10", "program": "our DFT code", "energy_above_hull_meV_per_atom": 291, "magnetic_order": "none"}, "notes_on_the_results": {"notes": ["The remaining notes are on the crystal's structure and ground state.", "Its volume ends 8% smaller than in the measured structure from which it began. The calculation leaves out thermal and zero-point expansion."]}, "run_times": {"this_property": ["Our DFT code, r²SCAN+rVV10 single point with Bader charges (64 atoms, 80 k-points): 52 s on 16 vCPUs (Intel Xeon)."]}}